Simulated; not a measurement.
{"material": "amorphous SiO₂/largely crystalline HfO₂ with an oxide layer of 75% Ta and 25% Dy", "family": "dipole layers between amorphous silica and largely crystalline hafnia", "design": {"dopant": "Dy", "codopant": "Ta", "share": 75}, "added_cations_1e14_per_cm2": {"Dy": 1.81, "Ta": 5.44}, "method": "Learned potentials made this structure. NEP89 quenched the two films, and PET-MAD relaxed them, and then, with every mass set to 25 u, melted the middle of the stack at 5000 K, held it at 3200 K for 4.5 ps, cooled it to 1400 K in 9 ps and then to 100 K, and relaxed it. r²SCAN in our DFT code at 500 eV (PAW, Γ point, dipole correction) then relaxed it for up to 12 steps, towards 0.12 eV/Å. Atoms tagged 0 stayed where the potentials put them, and those tagged 2 moved as one body. The undoped stacks' and crystalline oxides' values were calculated beforehand in our DFT code, with the same PAW files. A threshold shift is the vacuum step of a blank, which is the same stack with a layer of HfO₂, less this stack's. The learned potential is poor for open 4f shells, so it melted Y in place of Dy, and only the DFT relaxation tells the two apart. There Dy is trivalent, with its 4f electrons held in the core, so their levels are left out of the gap.", "check_against_measurements": "This method missed its check: for six elements, differences between mean shifts were 0.32 V off, where 0.25 was allowed and predicting no change gives 0.44. That supports a large change's direction, and not its size. The other quantities are unchecked. Measured with Dy alone, in other stacks: about −0.25 V from a 1 nm cap, of which an unknown share reached the interface (Van Elshocht et al., Journal of Vacuum Science and Technology B 27, 209, 2009).", "limits": "There is no silicon channel, gate metal or fixed charge, and the layer was put at the interface by hand. The potentials have no explicit long-range electrostatics. PET-MAD's energies favour large dipoles more than r²SCAN's do, so it probably exaggerates differences between layers. The slab's free faces can set its gap. The melt's height is fixed by an assumed volume for each oxide, which the added thickness mostly repeats.", "note": "This is one small glass. Its step scatters from glass to glass by 0.6 to 1.2 V, depending on the layer, so only the mean of many is a prediction. A state's shares are as our DFT code divides it among the atoms, and another division would give other shares.", "caution": "Some of these results are doubtful; see the notes after them.", "zero_of_the_shifts": "The blank only adds HfO₂ to HfO₂, which should shift nothing, yet its vacuum step lies 0.26 ± 0.05 V from that of the stack with no layer, for an unknown cause. So the zero of these shifts is unsure by about that much, and those from the blank were mostly more negative than the measured ones. This layer's mean shift is negative from the blank and positive from the stack with no layer, so the calculation doesn't show which way it moves a threshold.", "threshold_shift_of_all_cells_V": {"mean": -0.129, "standard_error": 0.079, "cells": 127, "mean_from_the_stack_with_no_layer": 0.136}, "r2SCAN": {"vacuum_step_hafnia_less_silica_eV": -2.104, "slab_gap_eV": 3.896, "highest_filled_state_shares": {"Si": 0.0, "O": 0.96, "Hf": 0.01, "Ta": 0.03, "Dy": 0.0}, "lowest_empty_state_shares": {"Si": 0.0, "O": 0.4, "Hf": 0.1, "Ta": 0.5, "Dy": 0.01}, "threshold_shift_V": 0.7, "largest_force_left_eV_per_angstrom": 0.098, "dopants": {"Dy": {"effective_coordination_number": 5.35, "oxygen_bond_angstrom": 2.251, "share_of_its_oxygens_on_Si": 0.08, "share_of_its_oxygens_on_Hf": 0.75}, "Ta": {"effective_coordination_number": 4.99, "oxygen_bond_angstrom": 1.945, "share_of_its_oxygens_on_Si": 0.04, "share_of_its_oxygens_on_Hf": 0.67}}, "Si_O_Si_bridges": 47, "oxygens_on_one_Si": 2, "O_O_bonds": 0}, "structure_from_the_learned_potentials": {"cell_angstrom": [10.5, 10.5, 29.0], "elements": "Si O Si O O Si Si O Si O O O O Si O Si O O O O Si O Si O O Si Si Si O O O O Si O O Si O O O Si O O O Si O Si O O O O O O O Si Si O O O O O O O Si Si Si O Si O O Si O O O Hf O O O Hf Hf O Hf O O O O O O O O O O Hf O O O Hf O O O Hf O O O O O Hf O O O Hf O Hf O Hf Hf O Hf O O O O O Hf Hf O Hf Hf O O O Hf O Hf Hf O O Hf O O O Hf O Hf Hf O O O O O O Ta O O Ta O O Ta Dy O O Ta O Ta O O O O Dy O Ta", "tags": "00001100011011111111101000011110101011010100110101001100111000000000110012211121221212212221111111212211222122122122121112221111221221122122211111111111111111111111111111", "positions_angstrom": [[4.75, 7.036, 8.353], [2.42, 5.132, 5.607], [0.911, 1.338, 5.872], [9.968, 1.146, 5.103], [8.243, 0.565, 11.627], [7.244, 5.539, 9.057], [4.015, 5.354, 5.985], [6.361, 6.863, 8.563], [9.177, 10.267, 5.536], [10.242, 7.906, 9.591], [5.57, 0.718, 11.55], [8.077, 5.046, 7.706], [0.21, 2.714, 14.45], [4.19, 0.643, 10.703], [6.122, 4.636, 9.849], [0.218, 7.983, 11.171], [2.742, 4.26, 10.104], [10.113, 6.626, 11.815], [4.519, 0.797, 9.116], [2.097, 8.88, 9.021], [1.603, 4.749, 9.087], [4.184, 5.686, 7.594], [2.961, 8.423, 10.317], [8.884, 2.545, 7.818], [4.571, 6.675, 5.197], [6.017, 2.934, 5.96], [1.333, 4.062, 6.201], [6.974, 1.372, 11.081], [1.842, 7.786, 11.32], [6.626, 5.319, 12.486], [3.594, 9.694, 11.045], [9.097, 10.41, 7.176], [0.341, 2.988, 12.834], [2.568, 8.235, 5.216], [3.134, 1.785, 11.104], [8.727, 3.839, 6.845], [10.282, 9.462, 11.657], [7.04, 1.246, 9.449], [7.56, 3.459, 5.755], [9.721, 5.223, 11.048], [10.188, 4.301, 6.208], [6.994, 2.898, 11.572], [1.618, 2.688, 5.366], [0.97, 7.788, 8.569], [1.634, 6.312, 8.658], [9.797, 0.46, 11.214], [4.386, 8.223, 7.293], [0.123, 1.583, 12.035], [6.209, 0.022, 7.212], [9.897, 0.726, 9.609], [0.701, 8.116, 7.034], [10.209, 9.089, 5.016], [0.199, 4.597, 9.895], [3.064, 3.376, 11.422], [6.171, 10.5, 5.582], [0.667, 1.459, 7.472], [8.382, 5.636, 10.228], [4.525, 3.871, 11.884], [4.094, 7.376, 9.804], [5.818, 1.536, 5.121], [7.659, 10.104, 5.006], [1.819, 3.884, 7.722], [4.148, 8.184, 5.67], [5.887, 1.155, 8.322], [1.2, 8.951, 5.73], [4.926, 4.071, 5.568], [9.696, 1.158, 8.062], [5.078, 9.391, 5.081], [9.756, 4.101, 12.253], [6.061, 4.241, 11.458], [1.77, 10.483, 5.742], [5.759, 2.565, 7.531], [6.532, 5.983, 18.348], [4.277, 2.529, 23.57], [0.277, 9.533, 21.981], [7.265, 0.224, 14.127], [5.518, 6.551, 15.636], [5.766, 9.573, 19.858], [6.943, 7.779, 22.467], [10.271, 9.752, 14.778], [4.28, 6.028, 23.568], [3.134, 0.78, 23.991], [7.219, 4.512, 16.42], [5.576, 7.778, 23.939], [7.775, 8.145, 14.063], [0.279, 6.031, 21.981], [5.528, 9.532, 21.983], [6.71, 7.722, 20.338], [0.324, 4.279, 23.936], [8.053, 2.529, 22.178], [8.056, 6.03, 22.176], [7.922, 4.317, 18.59], [1.437, 7.903, 20.364], [2.318, 3.674, 16.271], [1.455, 4.388, 20.3], [2.597, 9.401, 19.417], [1.861, 3.531, 12.516], [9.458, 2.926, 17.944], [8.384, 4.28, 23.989], [0.127, 6.135, 19.854], [5.525, 2.531, 21.982], [3.136, 7.78, 23.99], [6.021, 8.656, 17.937], [9.355, 7.734, 19.978], [0.274, 2.528, 21.978], [9.529, 2.528, 23.566], [3.133, 4.28, 23.994], [10.121, 0.913, 16.788], [5.575, 4.278, 23.938], [9.532, 9.528, 23.569], [6.632, 0.78, 20.379], [9.528, 6.028, 23.566], [0.327, 0.78, 23.938], [4.511, 7.97, 16.904], [1.692, 4.28, 22.465], [2.806, 9.53, 22.179], [2.589, 4.5, 18.418], [5.528, 6.029, 21.982], [4.156, 7.994, 19.742], [4.389, 3.434, 17.673], [4.157, 0.23, 19.564], [8.386, 0.781, 23.993], [4.279, 9.53, 23.568], [6.942, 0.78, 22.468], [0.039, 4.554, 16.39], [10.097, 9.675, 20.036], [7.898, 7.717, 18.484], [1.467, 2.734, 18.328], [2.803, 2.53, 22.18], [2.806, 6.028, 22.179], [5.182, 6.137, 19.907], [5.576, 0.781, 23.94], [1.692, 0.779, 22.464], [1.067, 9.855, 16.407], [8.21, 9.688, 18.95], [8.054, 9.53, 22.185], [1.694, 7.78, 22.465], [7.41, 0.04, 16.504], [8.385, 7.777, 23.993], [0.326, 7.781, 23.937], [6.941, 4.28, 22.465], [9.418, 4.39, 20.027], [8.378, 1.071, 18.017], [0.126, 2.741, 19.827], [6.662, 4.344, 20.264], [1.253, 6.006, 18.2], [4.737, 3.87, 15.188], [2.971, 9.181, 17.376], [9.468, 6.202, 14.831], [9.15, 6.071, 18.102], [0.522, 2.758, 16.386], [4.025, 6.056, 17.681], [0.671, 9.508, 18.361], [10.271, 6.487, 16.414], [7.009, 2.5, 18.344], [4.454, 1.412, 14.413], [5.405, 4.9, 16.59], [5.254, 2.45, 19.722], [4.002, 4.537, 19.901], [9.436, 1.101, 19.842], [8.475, 9.462, 15.078], [1.056, 7.793, 16.043], [3.74, 2.329, 15.973], [2.102, 1.17, 16.029], [1.462, 0.46, 20.344], [4.932, 9.137, 15.284], [8.822, 8.147, 16.647], [7.379, 6.06, 14.276], [4.99, 1.145, 16.838], [5.739, 0.282, 15.238]]}, "structure_after_r2SCAN": {"cell_angstrom": [10.5, 10.5, 29.0], "elements": "Si O Si O O Si Si O Si O O O O Si O Si O O O O Si O Si O O Si Si Si O O O O Si O O Si O O O Si O O O Si O Si O O O O O O O Si Si O O O O O O O Si Si Si O Si O O Si O O O Hf O O O Hf Hf O Hf O O O O O O O O O O Hf O O O Hf O O O Hf O O O O O Hf O O O Hf O Hf O Hf Hf O Hf O O O O O Hf Hf O Hf Hf O O O Hf O Hf Hf O O Hf O O O Hf O Hf Hf O O O O O O Ta O O Ta O O Ta Dy O O Ta O Ta O O O O Dy O Ta", "tags": "00001100011011111111101000011110101011010100110101001100111000000000110012211121221212212221111111212211222122122122121112221111221221122122211111111111111111111111111111", "positions_angstrom": [[4.75, 7.036, 8.353], [2.42, 5.132, 5.607], [0.911, 1.338, 5.872], [9.968, 1.146, 5.103], [8.211, 0.557, 11.625], [7.223, 5.538, 9.026], [4.015, 5.354, 5.985], [6.361, 6.863, 8.563], [9.177, 10.267, 5.536], [10.24, 7.899, 9.582], [5.502, 0.787, 11.528], [8.077, 5.046, 7.706], [-0.062, 2.963, 14.292], [4.145, 0.659, 10.654], [6.119, 4.59, 9.785], [0.217, 7.994, 11.157], [2.682, 4.313, 10.113], [10.114, 6.634, 11.785], [4.506, 0.768, 9.078], [2.08, 8.897, 9.029], [1.588, 4.784, 9.049], [4.184, 5.686, 7.594], [2.957, 8.435, 10.31], [8.884, 2.545, 7.818], [4.571, 6.675, 5.197], [6.017, 2.934, 5.96], [1.333, 4.062, 6.201], [6.941, 1.394, 11.094], [1.839, 7.798, 11.316], [6.496, 5.41, 12.362], [3.578, 9.708, 11.044], [9.097, 10.41, 7.176], [0.253, 3.048, 12.695], [2.568, 8.235, 5.216], [3.058, 1.794, 11.001], [8.727, 3.839, 6.845], [10.273, 9.469, 11.64], [7.019, 1.266, 9.465], [7.56, 3.459, 5.755], [9.682, 5.289, 10.945], [10.188, 4.301, 6.208], [6.981, 2.925, 11.582], [1.618, 2.688, 5.366], [0.97, 7.788, 8.569], [1.684, 6.342, 8.634], [9.766, 0.457, 11.198], [4.386, 8.223, 7.293], [0.093, 1.589, 12.006], [6.209, 0.022, 7.212], [9.877, 0.724, 9.606], [0.701, 8.116, 7.034], [10.209, 9.089, 5.016], [0.135, 4.686, 9.765], [3.016, 3.37, 11.378], [6.171, 10.5, 5.582], [0.667, 1.459, 7.472], [8.324, 5.734, 10.204], [4.492, 3.83, 11.818], [4.096, 7.391, 9.803], [5.818, 1.536, 5.121], [7.659, 10.104, 5.006], [1.819, 3.884, 7.722], [4.148, 8.184, 5.67], [5.887, 1.155, 8.322], [1.2, 8.951, 5.73], [4.926, 4.071, 5.568], [9.696, 1.158, 8.062], [5.078, 9.391, 5.081], [9.69, 4.107, 12.06], [6.017, 4.238, 11.396], [1.77, 10.483, 5.742], [5.759, 2.565, 7.531], [6.093, 6.434, 18.06], [3.796, 3.018, 23.274], [-0.204, 10.022, 21.686], [6.878, 0.75, 13.882], [5.071, 7.02, 15.331], [5.301, 10.047, 19.56], [6.462, 8.268, 22.171], [9.837, 10.218, 14.518], [3.798, 6.517, 23.273], [2.653, 1.269, 23.696], [6.802, 5.014, 16.122], [5.095, 8.267, 23.644], [7.348, 8.611, 13.745], [-0.202, 6.52, 21.686], [5.046, 10.021, 21.687], [6.246, 8.2, 20.043], [-0.157, 4.768, 23.64], [7.572, 3.018, 21.882], [7.574, 6.519, 21.88], [7.49, 4.783, 18.313], [0.95, 8.399, 20.072], [1.915, 4.147, 16.047], [0.997, 4.868, 20.012], [2.147, 9.89, 19.132], [1.811, 3.527, 12.481], [9.043, 3.394, 17.671], [7.902, 4.769, 23.694], [-0.324, 6.604, 19.559], [5.043, 3.02, 21.687], [2.654, 8.27, 23.695], [5.537, 9.085, 17.642], [8.884, 8.187, 19.672], [-0.207, 3.018, 21.683], [9.048, 3.018, 23.27], [2.652, 4.769, 23.698], [9.695, 1.358, 16.556], [5.094, 4.768, 23.643], [9.05, 10.018, 23.274], [6.182, 1.252, 20.078], [9.047, 6.518, 23.271], [-0.154, 1.27, 23.643], [4.047, 8.448, 16.566], [1.211, 4.769, 22.17], [2.324, 10.02, 21.884], [2.162, 4.972, 18.143], [5.046, 6.518, 21.686], [3.685, 8.486, 19.502], [3.985, 3.922, 17.403], [3.706, 0.716, 19.256], [7.904, 1.271, 23.698], [3.798, 10.019, 23.272], [6.461, 1.269, 22.172], [-0.37, 4.994, 16.096], [9.634, 10.123, 19.738], [7.442, 8.18, 18.174], [1.062, 3.179, 18.094], [2.321, 3.02, 21.885], [2.325, 6.518, 21.884], [4.723, 6.632, 19.609], [5.094, 1.27, 23.645], [1.21, 1.268, 22.168], [0.638, 10.318, 16.136], [7.755, 10.145, 18.649], [7.573, 10.019, 21.89], [1.213, 8.269, 22.169], [6.974, 0.467, 16.232], [7.904, 8.266, 23.697], [-0.155, 8.27, 23.642], [6.46, 4.769, 22.169], [8.968, 4.859, 19.747], [7.937, 1.526, 17.729], [-0.322, 3.195, 19.548], [6.21, 4.82, 19.975], [0.82, 6.464, 17.918], [4.316, 4.342, 14.926], [2.533, 9.644, 17.096], [9.054, 6.656, 14.547], [8.719, 6.53, 17.803], [0.13, 3.194, 16.187], [3.605, 6.542, 17.408], [0.227, 9.972, 18.076], [9.854, 6.924, 16.131], [6.586, 2.976, 18.058], [4.003, 1.874, 14.142], [4.982, 5.39, 16.312], [4.824, 2.931, 19.425], [3.557, 5.024, 19.626], [8.982, 1.559, 19.545], [8.041, 9.916, 14.783], [0.619, 8.25, 15.783], [3.331, 2.802, 15.713], [1.721, 1.614, 15.863], [0.995, 0.948, 20.056], [4.518, 9.62, 14.983], [8.364, 8.586, 16.344], [6.975, 6.507, 14.041], [4.608, 1.632, 16.554], [5.318, 0.767, 14.943]]}, "notes_on_the_results": {"known_limit": "Where our DFT code holds a lanthanide's 4f shell in the core, it uses pslibrary's PAW files with an added f projector. That projector was set by agreement with VASP, so a repeat in VASP isn't wholly independent. "}, "run_times": ["melt and quench of 2 cells with the learned potential PET-MAD, 64 runs (170 atoms): 2,599 to 6,915 s each on 4 vCPUs (AMD EPYC, Intel Xeon).", "r²SCAN relaxation in our DFT code, 128 runs (170 atoms): 125 to 1,267 s each on 16 vCPUs (AMD EPYC, Intel Xeon).", "HSE06 single point in our DFT code, 4 runs (170 atoms): 543 to 1,200 s each on 16 vCPUs (AMD EPYC, Intel Xeon)."]}